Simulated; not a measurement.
{"formula": "NaMn2VF8", "space_group": "Cmmm", "property": "magnetic ground state among collinear orders", "method": {"name": "r²SCAN+U (U = 1.7 eV on Mn and 1 eV on V)", "program": "dft", "known_error": "On oxides and halides with a U in our tests, it told rightly whether a magnet has a net moment or is an antiferromagnet in 158 of 184, missed measured ordered moments by 0.3 μB on average, and gave an order to 10 of 11 that really have none. Its competing phases and elements may have used any of our builds. Put on one zero, their energies agreed within 0.13 meV per atom in nine of ten, but about one magnetic run in fifty ended in another state."}, "notes": ["The moments are spins alone, and a site's is that within a sphere whose radius is about 0.4 of its atom's shortest bond.", "A label such as F1 counts that element's sites, in the structure's order.", "In our tests on five chlorides and bromides, the gap in r²SCAN with a U was up to 1.5 eV too narrow. We have tested no fluoride, whose gap may be several eV too narrow."], "caution": "Some of these results are doubtful; see the notes after them.", "structure": {"cell": {"a": 6.868, "b": 6.886, "c": 6.575}, "sites": [["Na", "2a", 0, 0, 0], ["Mn", "4l", 0, 0.5, 0.248], ["V", "2d", 0, 0, 0.5], ["F", "4i", 0, 0.3134, 0], ["F", "4j", 0, 0.2942, 0.5], ["F", "8o", 0.1927, 0, 0.2881]], "relaxed_in": "r²SCAN+U (U = 1.7 eV on Mn and 1 eV on V)", "starting_structure": "a calculated one from the Alexandria database"}, "values": {"magnetic_order": "antiferromagnetic", "kind_of_order_is_decided_in_this_method": true, "net_moment_μB_per_formula_unit": 0.0, "site_moments_μB": {"Mn": [4.23, -4.23], "V": [1.56, -1.56], "F1": [0.06, -0.06]}, "list_of_orders": [{"order": "the ground state's order (spins opposed in none of the Mn–Mn pairs at 3.26 Å, none at 3.31 Å, half of the Mn–V pairs at 3.82 Å and all of the Mn–Mn pairs at 4.86 Å)", "energy_meV_per_magnetic_atom": -2.6}, {"order": "spins opposed in all of the Mn–Mn pairs at 3.26 Å, none at 3.31 Å, half of the Mn–V pairs at 3.82 Å and all of the Mn–Mn pairs at 4.86 Å", "energy_meV_per_magnetic_atom": -1.5}, {"order": "parallel spins", "energy_meV_per_magnetic_atom": 0}, {"order": "Mn opposed to V (spins opposed in none of the Mn–Mn pairs at 3.26 Å, none at 3.31 Å, all of the Mn–V pairs at 3.82 Å and none of the Mn–Mn pairs at 4.86 Å)", "energy_meV_per_magnetic_atom": 5.9}]}, "ground_state": {"method": "r²SCAN+U", "program": "dft", "energy_above_hull_meV_per_atom": 11}, "notes_on_the_results": {"notes": ["By their coarse meshes of k-points, the list's energies can be several meV off.", "Spins are parallel out to 3.31 Å, and opposed in half of the Mn–V pairs at 3.82 Å and in all of the Mn–Mn pairs at 4.86 Å. The spins form alternating (010) layers, 3.4 Å apart. The pairs that F bridges at over 140° are Mn–F–V at 3.81 Å (141°), all parallel.", "This is the lowest state found from 16 collinear starts. The list's distances and energies, per Mn or V atom, are from rougher runs with fewer k-points, on the structure relaxed from parallel spins. With the full k-points, and relaxed only where that promised a gain, this state lies 2.6 meV per Mn or V atom below parallel spins. Relaxing this order promised next to no gain, so its structure is the one to which the parallel start relaxed. The list leaves out further states, from +1.2 up.", "The electrons with a U may settle in several states, and this is the lowest that a search found in this cell. A run that starts from free atoms' orbitals, with high parallel spins, ends instead in another insulating state. That lies 4 meV per atom above the lowest state that a search of the orbitals finds, with both on a starting guess that a learned potential had relaxed and DFT hadn't."]}}